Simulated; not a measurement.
{"formula": "C4H10BaN8O6", "space_group": "P-1", "property": "orbital make-up of the electronic states", "method": {"name": "r²SCAN+rVV10, with Löwdin's projections of the states", "program": "our DFT code", "known_error": "In our tests on 61 crystals, our DFT code and VASP agreed within 0.05 eV on a centre and 1 point on a share nine times in ten, but another choice of orbitals often changes a share by 10 to 60% of itself, and typically moves a centre by 0.1 eV, or by 0.3 for an early metal's d and 0.7 for a metal's p."}, "notes": ["Our DFT code projects the states on free atoms' orbitals, made orthogonal by Löwdin's method, and our own script averages over energy, so counts and shares are approximate.", "A shell's centre is the mean energy of the middle 80% of its filled states, over all its element's atoms, and its marks are the means around their 10% and 90% points. Its count includes its share of the bonds, so a formally empty shell has one too.", "Energies are from the valence-band top, and states are counted down to −12 eV, or −17 for Ba 5p. A shell may have gaps between its marks, so its centre is a mean and needn't be a level. Weight in a distant band can pull a mark far out, and the centre too.", "The shares of the highest filled and the lowest empty state are means over any states that are degenerate with them. Those within 0.3 eV can differ, since a flatter band nearby can outweigh that state.", "The rest of the states lies in shells that aren't named, such as most elements' outer s, or in no orbital, as between the atoms. Most metals' empty p shells aren't projected on, so their neighbours' counts and shares take in part of that weight.", "The empty d shell of Ba is projected on for the shares, and not for the counts.", "The d shell of Ba is wide enough to take in part of the neighbours' states, so its weight in the filled states can be too high.", "These states are calculated without spin–orbit coupling, which would split Ba 5p.", "The remaining notes are on the crystal's structure and ground state.", "The gap in r²SCAN+rVV10 is typically 20 to 30% too narrow, by our tests."], "caution": "Some of these results are doubtful; see the notes after them.", "values": {"filled_shells": {"Ba 5p": {"electrons_per_atom": 6.0, "centre_eV": -10.64, "lower_mark_eV": -10.8, "upper_mark_eV": -8.9}, "C 2p": {"electrons_per_atom": 2.2, "centre_eV": -6.18, "lower_mark_eV": -10.6, "upper_mark_eV": -1.0}, "O 2p": {"electrons_per_atom": 5.0, "centre_eV": -4.15, "lower_mark_eV": -8.2, "upper_mark_eV": -1.5}, "N 2p": {"electrons_per_atom": 3.3, "centre_eV": -4.92, "lower_mark_eV": -10.4, "upper_mark_eV": -1.0}, "H 1s": {"electrons_per_atom": 0.4, "centre_eV": -7.54, "lower_mark_eV": -9.4, "upper_mark_eV": -4.7}}, "shares_within_0.3_eV_of_the_valence_band_top_percent": {"N 2p": 46, "O 2p": 29, "C 2p": 23, "the rest": 1}, "shares_within_0.3_eV_of_the_conduction_band_bottom_percent": {"N 2p": 77, "C 2p": 15, "O 2p": 4, "the rest": 3}, "shares_of_the_highest_filled_state_percent": {"N 2p": 45, "O 2p": 30, "C 2p": 23, "the rest": 1}, "shares_of_the_lowest_empty_state_percent": {"N 2p": 77, "C 2p": 15, "O 2p": 4, "the rest": 4}}, "structure": {"cell": {"a": 7.588, "b": 7.676, "c": 12.245, "alpha": 62.3, "beta": 76.57, "gamma": 64.36}, "sites": [["Ba", "2i", 0.1937, 0.2068, 0.4752], ["C", "2i", 0.0321, 0.7005, 0.0495], ["C", "2i", 0.0771, 0.2302, 0.7824], ["C", "2i", 0.4105, 0.3711, 0.9101], ["C", "2i", 0.4599, 0.7032, 0.2532], ["O", "2i", 0.0001, 0.8954, 0.6536], ["O", "2i", 0.1878, 0.5448, 0.5143], ["O", "2i", 0.1831, 0.1363, 0.7167], ["O", "2i", 0.3426, 0.7923, 0.3196], ["O", "2i", 0.4459, 0.1826, 0.276], ["O", "2i", 0.4403, 0.8061, 0.5104], ["N", "2i", 0.0839, 0.5913, 0.2443], ["N", "2i", 0.1485, 0.5531, 0.1387], ["N", "2i", 0.1132, 0.1574, 0.908], ["N", "2i", 0.2776, 0.9464, 0.0725], ["N", "2i", 0.27, 0.9818, 0.9626], ["N", "2i", 0.2969, 0.5133, 0.8184], ["N", "2i", 0.3755, 0.4693, 0.7154], ["N", "2i", 0.435, 0.7709, 0.1287], ["H", "2i", 0.0451, 0.7127, 0.9568], ["H", "2i", 0.1085, 1.0199, 0.3087], ["H", "2i", 0.0849, 0.7796, 0.7209], ["H", "2i", 0.2513, 0.6289, 0.4425], ["H", "2i", 0.2494, 0.5113, 0.5879], ["H", "2i", 0.3739, 0.3016, 0.2041], ["H", "2i", 0.3885, 0.3616, 1.0026], ["H", "2i", 0.4131, 0.6898, 0.5837], ["H", "2i", 0.4246, 0.7922, 0.4377], ["H", "2i", 0.4315, 0.9045, 0.7511]], "relaxed_in": "r²SCAN+rVV10", "starting_structure": "a measured one from the Crystallography Open Database"}, "ground_state": {"method": "r²SCAN+rVV10", "program": "our DFT code", "energy_above_hull_meV_per_atom": 249, "magnetic_order": "none"}, "notes_on_the_results": {"notes": ["What a shell has below the lowest energy that is counted, as in the 2s bands of N, O and F, is left out, so its count can be short. That limit may run through a band here, so the marks and centres of C 2p and N 2p may depend on it.", "The highest energy at which Ba 5p holds most of the states is −10.47 eV, and the next band begins 0.35 eV above that.", "The remaining notes are on the crystal's structure and ground state.", "The crystal's relaxation moved far from the starting structure."]}, "run_times": {"this_property": ["Our DFT code, r²SCAN+rVV10 single point with density of states, 2 runs (58 atoms, 48 k-points, 320-point k-mesh for the density of states): 2.1 to 2.4 min each on 16 vCPUs (AMD EPYC).", "Of these, the runs added for the analysis of the shells (methods run: r²SCAN+rVV10) used 34 vCPU-minutes.", "Of these, the runs added for the analysis of the band edges (methods run: r²SCAN+rVV10) used 38 vCPU-minutes.", "A calculation may also rest on runs that weren't added for it."]}}